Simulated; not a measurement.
{"formula": "TiNb2Au", "space_group": "P4mm", "property": "optical response and colour of a metal", "method": {"name": "r²SCAN", "program": "dft", "known_error": "In our tests on 21 metals, its reflectance near 633 nm missed the measured one by 4 percentage points in the median, but by 19 to 28 in copper, TiN and AuAl₂, and in an earlier test by 38 in VN."}, "notes": ["The spectrum is that of independent particles, without local fields or spin–orbit coupling. The free electrons' damping isn't calculated, but taken as 0.1 eV. The transitions between bands are smeared by 0.1 eV, and their lifetimes, which would smooth peaks and dips, are left out.", "A reflectance is a flat surface's at normal incidence, and the colour is that of its mirror reflection in daylight. They and ε are means over polarisations. The film is free-standing and has that mean ε, and the sunlight is AM1.5G. The sphere is far smaller than the wavelength, and a value for a range is a mean over photon energy.", "r²SCAN puts the filled d bands of Au too high, so any transitions from them begin too low, in a true metal by some tenths of an eV.", "The lowest plasmon is taken as the first energy at which ε₁ rises through zero with an ε₂ under 2, or under 5 if that zero is sharp. The strongest peak of energy loss can lie far higher. Over 8 eV ε₁ often grazes zero, so the plasmon can be many eV wide, and another zero could have counted. Its energy hasn't been tested against measurement."], "caution": "The crystal's structure or ground state is in some doubt; see the notes after the results.", "values": {"unscreened_plasma_energy_of_free_electrons_eV": 4.41, "least_unscreened_plasma_energy_over_polarisations_eV": 4.11, "polarisation_of_plasmon_and_onset": "none, as they are those of the mean ε", "lowest_plasmon_eV": 12.51, "interband_onset_eV": null, "reflectance_percent": {"450 nm": 53, "550 nm": 59, "633 nm": 61, "650 nm": 62}, "permittivity_at_633_nm": {"ε1": -4.7, "ε2": 24}, "interband_ε2": {"0.5 eV": 108, "0.75 eV": 68, "1 eV": 49, "1.25 eV": 36, "1.5 eV": 36, "2 eV": 23, "3 eV": 16, "5 eV": 12}, "plasmonic_quality_−ε1/ε2_at_633_nm": 0.2, "colour_CIELAB": {"L*": 81, "a*": 0, "b*": 6, "C*": 6}, "sunlight_absorbed_by_an_opaque_piece_percent": 36, "daylight_through_a_10_nm_film_percent": 20, "width_of_hyperbolic_range_eV": 0.0, "absorption_of_a_small_sphere_in_water_um2_per_um3": {"400 to 700 nm": 14, "700 to 1350 nm": 3.8}, "mean_interband_ε2_from_800_to_2500_nm": 56}, "structure": {"cell": {"a": 3.343, "c": 6.248}, "sites": [["Ti", "1a", 0, 0, 0], ["Nb", "1a", 0, 0, 0.4779], ["Nb", "1b", 0.5, 0.5, 0.2427], ["Au", "1b", 0.5, 0.5, 0.751]], "relaxed_in": "r²SCAN", "starting_structure": "a calculated one from the Alexandria database"}, "ground_state": {"method": "r²SCAN", "program": "dft", "energy_above_hull_meV_per_atom": 67, "magnetic_order": "none"}, "notes_on_the_results": {"notes": ["The free electrons' plasma energy is 4.41 eV (4.6 across c and 4.1 along c). The mean ε₁ first rises through zero at 3.05 eV, but with an ε₂ of 16 that is too damped to count as a plasmon. The lowest zero that is sharp, or has little loss, is the plasmon at 12.51 eV.", "The mean ε₂ of the transitions between bands is already over 1 at 0.3 eV, the lowest energy that is looked at, so no onset is given. A clear window, in which it stays under 1 just above the plasmon, is looked for only where the plasmon lies under 5 eV.", "At 633 nm, depending on the polarisation, it reflects 59% across c and 66% along c, a contrast of 7 points.", "The absorption of a small sphere of it in water has no strong, clear peak between 0.5 and 5 eV, but rises to 44 μm² per μm³ by 5 eV. The sphere's plasmon needs ε₁ near −3.5 and a small ε₂.", "From 2.89 eV to 3.46 eV, ε₁ is negative for one polarisation and positive for another, and that is the widest of several such stretches. But to count as hyperbolic it has to be larger in size than ε₂ in both, and no such range is 0.05 eV wide. Within that stretch it comes nearest at 2.96 eV, where ε is −1.3 + 17i across c and 1.0 + 14i along c.", "The remaining notes are on the crystal's structure and ground state.", "Another structure of this formula, one from our own calculations in space group Ama2, lies 67 meV per atom below the crystal."]}, "run_times": {"this_property": ["r²SCAN single point with independent-particle optics (4 atoms, 810 k-points, 405-point k-mesh for the optics, 67 bands, k·p interpolation between the k-points): 38 s on 4 vCPUs (AMD EPYC)."]}}